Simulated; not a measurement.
{"formula": "CsBe2(BO3)F2", "space_group": "R32", "property": "electric field gradients and quadrupole couplings", "method": {"name": "r²SCAN", "program": "dft", "known_error": "In our tests on 74 crystals, 83 quadrupole couplings of various elements lay typically 10% from the measured ones, and within 25% four times in five, though small ones can be far off."}, "notes": ["The gradients are for atoms at rest. Vzz is the tensor's principal value of largest size. A coupling is the size of eQVzz/h, for the isotope's tabulated quadrupole moment Q (Stone, IAEA, INDC(NDS)-0833, 2021).", "The remaining notes are on the crystal's structure and ground state.", "The gap in r²SCAN is typically 20 to 30% too narrow, by our tests."], "values": {"sites": {"Cs": {"Vzz_1e21_V_per_m2": 2.56, "asymmetry": 0.0, "isotope": "133Cs", "quadrupole_coupling_size_MHz": 0.212, "highest_NQR_line_MHz": 0.045}, "Be": {"Vzz_1e21_V_per_m2": -0.134, "asymmetry": 0.0, "isotope": "9Be", "quadrupole_coupling_size_MHz": 0.171, "highest_NQR_line_MHz": 0.086}, "B": {"Vzz_1e21_V_per_m2": 2.6, "asymmetry": 0.0, "Vzz_axis": "along c", "isotope": "11B", "quadrupole_coupling_size_MHz": 2.55, "highest_NQR_line_MHz": 1.28}, "O": {"Vzz_1e21_V_per_m2": 6.08, "asymmetry": 0.58, "isotope": "17O", "quadrupole_coupling_size_MHz": 3.76, "highest_NQR_line_MHz": 1.07}, "F": {"Vzz_1e21_V_per_m2": 5.52, "asymmetry": 0.0}}}, "structure": {"cell": {"a": 4.459, "c": 21.36}, "sites": [["Cs", "3a", 0, 0, 0], ["Be", "6c", 0, 0, 0.1925], ["B", "3b", 0, 0, 0.5], ["O", "9e", 0.3079, 0, 0.5], ["F", "6c", 0, 0, 0.2642]], "relaxed_in": "r²SCAN", "starting_structure": "a measured one from the Crystallography Open Database"}, "ground_state": {"method": "r²SCAN", "program": "dft", "energy_above_hull_meV_per_atom": 0, "magnetic_order": "none"}, "notes_on_the_results": {"notes": ["By Löwdin's projections, B's p orbital along the axis of Vzz holds 0.50 electrons, and the two across it 0.62 each on average. These counts move charge from anions to cations, so they compare only between sites with like neighbours, and to about 0.03 electron. In our tests an imbalance of under 0.2 electron followed the gradient poorly."]}, "run_times": {"this_property": ["r²SCAN single point with electric field gradients (9 atoms, 338 k-points): 7 s on 4 vCPUs (AMD EPYC).", "r²SCAN single point (9 atoms, 338 k-points): 9 s on 4 vCPUs (AMD EPYC).", "Together these used 64 vCPU-seconds."]}}